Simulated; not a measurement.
{"formula": "Fe2Co", "space_group": "P-3m1", "property": "relaxed structure and formation energy", "method": {"name": "r²SCAN", "program": "dft", "known_error": "On magnetic metals in our tests, it missed measured formation enthalpies by 0.08 eV per atom and volumes by 2% on average. Its competing phases and elements may have used any of our builds. Put on one zero, their energies agreed within 0.13 meV per atom in nine of ten, but about one magnetic run in fifty ended in another state."}, "notes": ["A learned potential took the relaxation's first steps, and DFT finished it. No distortion of lower symmetry was looked for, except any that an order of spins or orbitals brings, so the crystal may be unstable against one.", "The hull is built from a list of measured and predicted phases of these elements, in the same method. Most of those were relaxed by a learned potential and then loosely by DFT, which in a few left the potential's cell as it was.", "In our tests the cohesive energies of 22 transition metals missed by 0.4 eV per atom on average, and a compound carries its elements' errors in proportion.", "The states at the Fermi level are averaged over about 0.1 eV.", "A label such as Fe1 counts that element's sites, in the structure's order.", "The formation energy is relative to ferromagnetic bcc Fe and ferromagnetic fcc Co (lower in r²SCAN than its usual form).", "r²SCAN puts the magnetic metals Cr, Fe and Co too low in energy beside many of their compounds, so one that has been made can seem unstable, most of all where that element is among its competing phases. In our tests, the formation energies of CoSb, Co₂P, Zr₂Co, HfCo₂, FeGe, FeSi and Cr₃Si lay about 0.1 to 0.2 eV per atom above measured ones, but those of Pt's alloys with Cr or Fe (CrPt₃, FePt, FePt₃ and Fe₃Pt) lay about as far below.", "r²SCAN can give a metal moments that are too large, or that the real one lacks, and can choose the wrong order."], "structure": {"cell": {"a": 4.019, "c": 4.91}, "sites": [["Fe", "2c", 0, 0, 0.2503], ["Fe", "2d", "1/3", "2/3", 0.0804], ["Co", "2d", "1/3", "2/3", 0.5823]], "relaxed_in": "r²SCAN", "before_relaxation": {"source": "a calculated one from the Alexandria database", "space_group": "P-3m1", "cell": {"a": 4.029, "c": 4.927}, "sites": [["Fe", "2c", 0, 0, 0.2503], ["Fe", "2d", "1/3", "2/3", 0.0818], ["Co", "2d", "1/3", "2/3", 0.5839]]}}, "values": {"formation_energy_eV_per_atom": -0.111, "energy_above_hull_meV_per_atom": 55, "cohesive_energy_eV_per_atom": 4.8, "band_gap_eV": 0.0, "states_at_fermi_level_per_eV_per_atom": 0.36, "unenhanced_sommerfeld_coefficient_mJ_per_K2_per_mol_of_atoms": 0.84, "density_g_per_cm3": 8.25, "volume_Å3_per_atom": 11.45, "magnetic_order": "ferromagnetic", "kind_of_order_is_decided_in_this_method": true, "net_moment_μB_per_formula_unit": 7.3, "dimensions_of_bonding": 3, "is_polar": false, "nearest_neighbours_Å": {"Fe–Co": 2.45, "Fe–Fe": 2.45}, "neighbours": {"Fe1": "8 Fe (5 at 2.45 to 2.47 and 3 at 2.83 Å) and 6 Co (3 at 2.46 and 3 at 2.84 Å)", "Fe2": "5 Co (1 at 2.45, 1 at 2.46 and 3 at 2.85 Å) and 9 Fe (3 at 2.45, 3 at 2.47 and 3 at 2.83 Å)", "Co": "11 Fe (5 at 2.45 to 2.46 and 6 at 2.84 to 2.85 Å) and 3 Co at 2.46 Å"}, "lowest_mixture_of_other_formulas": [{"formula": "Fe5Co3", "space_group": "Im-3m", "share_of_atoms": 0.533, "formation_energy_eV_per_atom": -0.182, "structure_is_from": "the Materials Project"}, {"formula": "Fe5Co2", "space_group": "R-3m", "share_of_atoms": 0.467, "formation_energy_eV_per_atom": -0.146, "structure_is_from": "Alexandria"}], "energy_above_that_mixture_meV_per_atom": 55}, "notes_on_the_results": {"notes": ["Another structure of this formula, one from Alexandria in space group Cmmm, lies 53 meV per atom below the crystal. That structure has a formation energy of −0.163 eV per atom and 11.4 Å³ per atom, and is listed with 6 atoms in its primitive cell. On its own mesh of k-points, that structure's gap is zero in r²SCAN."]}, "run_times": {"relaxation_and_ground_state": ["The learned potential PET-OMat, first guess at the structure, which DFT may not use (6 atoms): 11 s on 4 vCPUs (Intel Xeon).", "r²SCAN single point, 20 runs: from 12 s (6 atoms, 144 k-points, spin-polarised) to 63 s (12 atoms, 400 k-points, spin-polarised, light settings) on 4 vCPUs (Intel Xeon), summing to 9.2 min.", "r²SCAN single point, 17 runs (12 atoms, spin-polarised): from 5 s (432 k-points, light settings) to 21 s (400 k-points, light settings) on 16 vCPUs, summing to 3.3 min.", "r²SCAN relaxation, 5 runs (spin-polarised): from 8 s (12 atoms, 280 k-points, 2 steps) to 71 s (12 atoms, 280 k-points, 12 steps) on 16 vCPUs, summing to 2.2 min.", "r²SCAN single point with band energies (6 atoms, 1,152 k-points, bands at 376 k-points, spin-polarised): 20 s on 16 vCPUs (Intel Xeon).", "Together these used 2.2 vCPU-hours."]}}